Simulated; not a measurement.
{"formula": "Sc5Zr4", "space_group": "I4/mmm", "property": "Bader charges", "method": {"name": "r²SCAN, with Bader's analysis of the density", "program": "our DFT code", "known_error": "In our tests on over 100 crystals, our DFT code's and VASP's mean charges of an element differed by 0.01 e in the median, and by about 0.3 e at most, in perchlorates, where our DFT code's match a calculation with all the electrons."}, "notes": ["Sites are numbered by element in the order of the structure's list, and are given only where an element's atoms differ by 0.05 e or more.", "A Bader charge is not an oxidation state: in a salt it's usually smaller, and in an alloy it also counts how the atoms share the space.", "Our own script averages the atoms' charges, and gives any maximum of the density on a bond between two like atoms of a non-metal or metalloid to those atoms.", "Electrons between the atoms, as in an electride, count as an atom's unless the density has a maximum there."], "caution": "The crystal's structure or ground state is in some doubt; see the notes after the results.", "structure": {"cell": {"a": 9.75, "c": 4.538}, "sites": [["Sc", "2a", 0, 0, 0], ["Sc", "8i", 0.3266, 0, 0], ["Zr", "8h", 0.3324, 0.3324, 0]], "relaxed_in": "r²SCAN", "starting_structure": "a calculated one from the Alexandria database"}, "values": {"mean_charges_e": {"Sc": 0.94, "Zr": -1.18}, "charges_of_unlike_sites_e": {"Sc1": 1.05, "Sc2": 0.91}, "mean_basin_volumes_Å3": {"Sc": 16.2, "Zr": 33.7}}, "ground_state": {"method": "r²SCAN", "program": "our DFT code", "energy_above_hull_meV_per_atom": 67, "magnetic_order": "antiferromagnetic"}, "notes_on_the_results": {"notes": ["The remaining notes are on the crystal's structure and ground state.", "Only some starts reach its moments, and DFT often gives such a metal moments that the real one lacks, so this one's may not be real."]}, "run_times": {"this_property": ["Our DFT code, r²SCAN single point with Bader charges (18 atoms, 324 k-points, spin-polarised): 77 s on 16 vCPUs (AMD EPYC)."]}}